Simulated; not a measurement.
{"formula": "P4O10", "space_group": "R3c", "property": "spin–orbit splittings at the band edges", "method": {"name": "r²SCAN with spin–orbit coupling", "program": "dft", "known_error": "In our tests on 11 semiconductors with no atom heavier than tellurium, r²SCAN's split-off energies were typically 5% under the measured ones (in Carrier and Wei, arXiv:cond-mat/0403409), while its gaps are usually too narrow, and its spin splittings have had only one test against measurement (Sakano et al., arXiv:1205.3005)."}, "notes": ["The bands, and so the gap, were made self-consistent with spin–orbit coupling, with no atom moved.", "Coordinates of k are in the reciprocal axes of the conventional cell.", "The remaining notes are on the crystal's structure and ground state.", "A real form can lie above another if it is made at high pressure or temperature. DFT can also misrank two forms, as r²SCAN puts rutile above anatase, and hcp Co above bcc.", "In a crystal of molecules, the gap in r²SCAN+rVV10 was typically 35 to 45% narrower than by G₀W₀ in our tests."], "values": {"r²SCAN_gap_without_the_coupling_eV": 6.52, "r²SCAN_gap_with_the_coupling_eV": 6.52, "valence_top_at": "near k = (0.33, 0.33, 0)", "conduction_bottom_at": "Γ", "valence_spin_splitting_meV": 4, "conduction_spin_splitting_meV": 0, "conduction_spin_splitting_coefficient_α_eV_Å": "under 0.05"}, "measured": ["Measured on P2O5 (amorphous): optical gap 8.6 eV (UV absorption edge)."], "structure": {"cell": {"a": 9.924, "c": 13.397}, "sites": [["P", "6a", 0, 0, 0], ["P", "18b", 0.0054, 0.1658, 0.1714], ["O", "6a", 0, 0, 0.3927], ["O", "18b", 0.0071, 0.1485, 0.0525], ["O", "18b", 0.0098, 0.3047, 0.2073], ["O", "18b", 0.1475, 0.005, 0.7043]], "relaxed_in": "r²SCAN+rVV10", "starting_structure": "a measured one from the Crystallography Open Database"}, "ground_state": {"method": "r²SCAN+rVV10", "program": "dft", "energy_above_hull_meV_per_atom": 61, "magnetic_order": "none"}, "notes_on_the_results": {"notes": ["Without the coupling, neither edge is a threefold level that lies clear of the other bands, so no split-off energy is given.", "Spins at the valence edge: the band's two branches lie 4.3 meV apart. The edge is a valley away from the k-points at which time reversal makes them meet, so it has no linear coefficient.", "Spins at the conduction edge: the band's two branches lie within 1 meV of each other. Near Γ they have no splitting that is linear in k, or one with a coefficient under 0.05 eV Å.", "The remaining notes are on the crystal's structure and ground state.", "Its volume ends 7% smaller than in the measured structure from which it began. The calculation leaves out thermal and zero-point expansion.", "The crystal lies 61 meV per atom above another structure of this formula, a measured one (COD 2003536) in space group Pnma, whose strongest bonds, judged by their lengths, form layers."]}, "run_times": {"this_property": ["r²SCAN single point, 2 runs (28 atoms): 8 s (32 k-points) and 15 s (108 k-points) on 4 vCPUs (AMD EPYC).", "r²SCAN single point with band energies, 2 runs (28 atoms, 32 k-points): 8 s (bands at 18 k-points) and 15 s (bands at 43 k-points) on 16 vCPUs.", "r²SCAN+SOC single point with band energies (28 atoms, 32 k-points, with a search for the band edges over many further k-points): 2.1 min on 16 vCPUs (Intel Xeon).", "Together these used 41 vCPU-minutes."]}}